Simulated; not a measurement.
{"molecule": "Co(CO)2(NO)(NCMe)", "what": "How (acetonitrile)dicarbonyl(nitrosyl)cobalt ionises, takes up an electron and breaks into ions, in the gas", "formula": "C4H3CoN2O3", "ligands": {"CO": "carbonyl", "NO": "nitrosyl", "NCMe": "acetonitrile"}, "about": "Each species is calculated as one molecule in vacuum, in its lowest form found. Molecules are chosen to fill series, and some have never been made.", "series": ["The ions of Co(CO)2(NO)L (L neutral), in the gas", "Ions by the loss of CO from Co(CO)2(NO)L (L neutral), in the gas", "Ions by the loss of NO from Co(CO)2(NO)L (L neutral), in the gas", "Ions by the loss of L from Co(CO)2(NO)L (L neutral), in the gas"], "method": {"program": "PySCF 2.15.1, with density fitting. Our own code converges most of its orbitals, by direct minimisation, moves the atoms, and does some of its sums in a faster order.", "structures": "Relaxed in ωB97X-D3(BJ) and def2-TZVP (def2-SVP on C and H past 12 atoms), with core potentials beyond Kr, and with diffuse s and p functions for an anion. Differences of its forces gave the harmonic vibrations. Hirshfeld's charges and spins rest on spherical, spin-restricted Hartree–Fock atoms in their ground configurations, with fractional fillings.", "search": "A neutral's shapes, conformers and spins were searched with the learned potential OrbMol-v2, and then with DFT. Each ion was relaxed in its likely spins, first in def2-SVP, from the neutral's structure, from forms that the potential proposed and, with up to 8 atoms, from stretched and bent ones. It's the lowest form that any start reached, even if its bonds changed. Other isomers weren't searched for, and may lie lower. Anions were also given a start with an acetonitrile bound side-on. A second search for Co(CO)2(NO)(NCMe)⁻ started with a neutral ligand pulled off. Co(CO)2(NCMe)⁻ also started with the acetonitrile split into CH3 and CN. For Co(CO)2(NCMe) the neutral was also given a start with its acetonitrile side-on, and the ions started from an earlier search's forms too. For Co(CO)2(NCMe) and Co(CO)2(NCMe)⁻, a low form with other bonds that the search had passed over was then tried in ωB97M-V. DFT then also relaxed Co(CO)2(NO)(NCMe)⁻ and Co(CO)(NO)(NCMe)⁻ from the potential's forms with an acetonitrile split into CH3 and CN on the metal. DFT then also relaxed Co(CO)2(NO)(NCMe)⁻ and Co(CO)(NO)(NCMe)⁻ from the potential's forms with CN on the metal, and the acetonitrile's CH3 on a CO. No neutral had such a start, so an affinity to one of those forms includes the energy of its change of bonds. Whatever its spin, such a further form is given only if, with the shared terms, it's over 0.05 eV below the first in ωB97M-V, and below it in another functional too.", "energies": "Differences of single points on those structures, with all electrons and scalar relativity (X2C), in x2c-TZVPPall with diffuse s, p and d functions (on H, x2c-TZVPall with a diffuse s). Each electronic state is the lowest found in ωB97X-D3(BJ), and the other methods start from it. Open shells are unrestricted, and so is a singlet where that was found to lower it. The main method is ωB97M-V, whose VV10 term is added after convergence, and B2GP-PLYP is a double hybrid. Each species has the spin that is lowest in ωB97M-V, unless all three other functionals put another lower. PBE0, and r²SCAN more so, tend to spread a hole or an extra electron too widely, which makes such ions too stable. An anion counts only if it holds its electron, in ωB97M-V and at its own structure, since the energy of one that doesn't depends on the basis.", "shared_terms": "Every method's value includes the same spin–orbit shift, from two-component X2C with Boettger's screening, in a split-valence basis, with 30% exact and 70% non-collinear Slater exchange, whose spin part is scaled where a transition metal's spin would otherwise change. In tests that scaling itself lowered a state by up to 0.14 eV (2% of an ionisation energy), and which states had it isn't recorded. The shift can also miss much of a degenerate level's lowering, which matters most in small radicals of heavy metals. Adiabatic values and thresholds are for 0 K, with the same unscaled zero-point energies. Vertical ones have none. An affinity is positive where the anion lies below the neutral.", "neutrals_whose_search_was_refined_in_PBE0-D3(BJ)_in_dft": ["Co(CO)2(NO)(NCMe)", "Co(CO)(NO)(NCMe)", "CO", "NO", "Co(CO)2(NO)", "MeCN"]}, "checks_against_measurements": ["On 24 measured vertical ionisation energies of transition metals' compounds (d⁰ and d¹⁰ halides and oxides, metallocenes and two carbonyls), ωB97M-V is off by a mean of 0.22 eV (2.3%), which passes the limit of 5% that was set beforehand, as do its trends. It had no case like this one, so this counts as unchecked.", "On 23 measured adiabatic ionisation energies of transition metals' compounds (small oxides, carbonyls, Cp compounds and three monofluorides), ωB97M-V is off by a mean of 0.22 eV (2.9%), which passes the limit of 5% that was set beforehand, as do its trends. It had no case like this one, so this counts as unchecked.", "On 36 measured adiabatic electron affinities of transition metals' compounds (mostly oxides and carbonyls, with only two halides), ωB97M-V is off by a mean of 0.20 eV (9.8%), which passes the limit of 12% that was set beforehand, as do its trends. It had no case like this one, so this counts as unchecked.", "On 14 measured vertical detachment energies (two thirds of them of metal halides' closed-shell anions), ωB97M-V is off by a mean of 0.13 eV (2.7%), but that is too few to judge. It gave no value for 1 more. Its mean signed error is -2.0%, and its largest is 0.22 eV. Its differences between related molecules are 17% off, and 5 of the 5 that are clearly not zero have the right sign. The other methods' mean errors are PBE0-D3(BJ) 11.1% on 14, r²SCAN-D4 15.0% on 14, B2GP-PLYP-D3(BJ) 5.4% on 14, CCSD(T) 1.2% on 14.", "On 16 measured thresholds of dissociative ionisation (of halomethanes, three hydrides and three carbonyls), ωB97M-V is off by a mean of 0.25 eV (2.1%), which passes the limit of 3% that was set beforehand, as do its trends. It had no case like this one, so this counts as unchecked.", "Vertical affinities and the other thresholds have no check of their own."], "check_of_the_search": "120 of these molecules, of up to 25 atoms, were drawn at random and calculated again from other starts, with twice the search. Of 63 main-group ones, 59 kept their ionisation energies and adiabatic affinity within 0.05 eV (about 0.5% of an ionisation energy), and in 1 a value changed by over 0.2 eV or only one search found the ion. Of 57 with a transition metal, 54 kept their ionisation energies and adiabatic affinity within 0.05 eV (about 0.5% of an ionisation energy), and in none a value changed by over 0.2 eV or only one search found the ion.", "check_in_a_second_code": "Psi4 1.11 repeated ωB97M-V's single points for 56 small molecules drawn at random, from its own first guess and with no search for the electronic state. Of 99 adiabatic ionisation energies and affinities, 88 agree within 0.02 eV (about 0.2% of an ionisation energy, or 1% of an affinity), and 9 differ by over 0.1 eV. In 8 of those Psi4's total energies are the higher, as they would be if it stopped in a higher state. The median difference is 0.3 meV. ", "doubts": ["Some of these results are doubtful; see the notes after them."], "ionisation": {"vertical_ionisation_energy": {"eV": {"ωB97M-V": 6.94, "PBE0-D3(BJ)": 7.1, "r²SCAN-D4": 7.36, "B2GP-PLYP-D3(BJ)": 7.76}, "agreement": "They agree on its sign, and span 0.82 eV (12% of ωB97M-V's).", "of_which_eV": {"spin–orbit": 0.0}}, "adiabatic_ionisation_energy": {"eV": {"ωB97M-V": 6.4, "PBE0-D3(BJ)": 6.68, "r²SCAN-D4": 7.24, "B2GP-PLYP-D3(BJ)": 6.49}, "agreement": "They agree on its sign, and span 0.84 eV (13% of ωB97M-V's).", "of_which_eV": {"zero-point": -0.03, "spin–orbit": 0.0}}, "the_ion's_relaxation_from_the_neutral's_structure_in_ωB97M-V_eV": -0.51, "the_orbital_that_is_emptied_in_ωB97M-V": {"percent_on": {"Co 3d": 48, "N 2p": 24, "O 2p": 18, "C 2p": 6}, "rms_radius_Å": 1.6, "note": "One of the two states is a broken-symmetry singlet, which can make this orbital too local.", "without_that_electron_it_is_a": "doublet"}}, "attachment": {"adiabatic_electron_affinity": {"the_ion_is": "loosely held pieces", "eV": {"ωB97M-V": 1.13, "PBE0-D3(BJ)": 1.26, "r²SCAN-D4": 1.36, "B2GP-PLYP-D3(BJ)": 1.02}, "agreement": "They agree on its sign, and span 0.34 eV (30% of ωB97M-V's).", "of_which_eV": {"zero-point": 0.05, "spin–orbit": 0.0}}, "anion's_vertical_detachment_energy": {"the_ion_is": "loosely held pieces", "eV": {"ωB97M-V": 2.4, "PBE0-D3(BJ)": 2.53, "r²SCAN-D4": 2.69, "B2GP-PLYP-D3(BJ)": 2.25}, "agreement": "They agree on its sign, and span 0.44 eV (18% of ωB97M-V's).", "of_which_eV": {"spin–orbit": 0.0}}, "the_extra_electron's_orbital_in_the_relaxed_anion_in_ωB97M-V": {"percent_on": {"Co 3d": 85, "Co 4s": 10}, "rms_radius_Å": 1.0, "note": "One of the two states is a broken-symmetry singlet, which can make this orbital too local.", "without_that_electron_it_is_a": "singlet"}, "notes": ["At the neutral's structure, Co(CO)2(NO)(NCMe)⁻ isn't bound in these calculations, so no vertical affinity is given.", "Co(CO)2(NO)(NCMe)⁻ has 1 stretched or broken Co–N bond (6.12 Å). Without the long bond, its pieces are C2CoNO3 (Hirshfeld charge -0.93) and C2H3N (Hirshfeld charge -0.07).", "A spectrum is unlikely to show the adiabatic value, since that form is so unlike the neutral, and a barrier may lie between them.", "In the search's def2-SVP, the lowest form with the neutral's bonds is a doublet 0.9 eV higher, which may not be a minimum.", "With its dipole of 7.7 D in ωB97M-V, the neutral probably does hold an electron at its own structure, in a diffuse orbital, by up to a few tenths of an eV."]}, "breaking": {"a_threshold_is": "The least energy that an electron has to bring, for two parts at rest in their lowest forms. An ion can appear later than that, since no barrier or rate of breaking is calculated, and attachment happens only at the molecule's resonances, which aren't calculated either. A negative threshold means that the step gives out energy. To break a bond into neutrals or an ion pair, an electron usually has to excite the molecule first, which can take several eV more than the energy given. Only the breaks that are listed were calculated, and another, such as one within a ligand or the loss of H2 or HX, may need less.", "breaks": [{"parts": [{"species": "Co(CO)(NO)(NCMe)", "name": "(acetonitrile)(carbonyl)(nitrosyl)cobalt", "spins": {"Co(CO)(NO)(NCMe)": "singlet", "Co(CO)(NO)(NCMe)⁺": "doublet", "Co(CO)(NO)(NCMe)⁻": "doublet"}, "in_ωB97M-V_eV": {"adiabatic ionisation energy": 6.21, "adiabatic electron affinity, to Co(CO)(NO)(NCMe)⁻ (rearranged)": 1.72}, "notes": ["Co(CO)(NO)(NCMe)⁻ has 1 stretched or broken Co–N bond (3.19 Å), 1 stretched or broken C–C bond (3.52 Å) and 2 new Co–C contacts at a bonding distance (2.03, 2.04 Å).", "In ωB97M-V a doublet form of Co(CO)(NO)(NCMe)⁻ with no acetonitrile split lies 0.76 eV higher at 0 K, and gives an affinity of 0.96 eV."]}, {"species": "CO", "name": "carbon monoxide", "spins": {"CO": "singlet", "CO⁺": "doublet"}, "in_ωB97M-V_eV": {"adiabatic ionisation energy": 14.21}, "notes": ["No form of CO⁻ was found that holds its electron and lies less than 1 eV above CO, in ωB97X-D3(BJ) and without zero-point energy."]}], "thresholds": [{"bond dissociation energy at 0 K": "Co(CO)2(NO)(NCMe) → Co(CO)(NO)(NCMe) + CO", "eV": {"ωB97M-V": 1.03, "PBE0-D3(BJ)": 1.27, "r²SCAN-D4": 1.66, "B2GP-PLYP-D3(BJ)": 1.31}, "agreement": "They agree on its sign, and span 0.63 eV (61% of ωB97M-V's).", "of_which_eV": {"zero-point": -0.09, "spin–orbit": 0.0}}, {"dissociative ionisation": "e⁻ + Co(CO)2(NO)(NCMe) → Co(CO)(NO)(NCMe)⁺ + CO + 2 e⁻", "eV": {"ωB97M-V": 7.23, "PBE0-D3(BJ)": 7.65, "r²SCAN-D4": 8.41, "B2GP-PLYP-D3(BJ)": 8.43}, "agreement": "They agree on its sign, and span 1.20 eV (17% of ωB97M-V's).", "of_which_eV": {"zero-point": -0.09, "spin–orbit": 0.0}, "dissociation_energy_of_Co(CO)2(NO)(NCMe)⁺_into_these_in_ωB97M-V_eV": 0.83}, {"dissociative ionisation": "e⁻ + Co(CO)2(NO)(NCMe) → Co(CO)(NO)(NCMe) + CO⁺ + 2 e⁻", "eV": {"ωB97M-V": 15.24, "PBE0-D3(BJ)": 15.25, "r²SCAN-D4": 15.49, "B2GP-PLYP-D3(BJ)": 15.34}, "agreement": "They agree on its sign, and span 0.25 eV (2% of ωB97M-V's).", "of_which_eV": {"zero-point": -0.09, "spin–orbit": 0.0}, "dissociation_energy_of_Co(CO)2(NO)(NCMe)⁺_into_these_in_ωB97M-V_eV": 8.84}, {"dissociative attachment": "e⁻ + Co(CO)2(NO)(NCMe) → Co(CO)(NO)(NCMe)⁻ (rearranged) + CO", "eV": {"ωB97M-V": -0.7, "PBE0-D3(BJ)": -0.31, "r²SCAN-D4": 0.0, "B2GP-PLYP-D3(BJ)": 0.27}, "agreement": "They disagree on its sign, and span 0.97 eV (139% of ωB97M-V's).", "of_which_eV": {"zero-point": -0.25, "spin–orbit": 0.0}, "dissociation_energy_of_Co(CO)2(NO)(NCMe)⁻_into_these_in_ωB97M-V_eV": 0.44}, {"ion pair": "e⁻ + Co(CO)2(NO)(NCMe) → Co(CO)(NO)(NCMe)⁻ (rearranged) + CO⁺ + e⁻", "eV": {"ωB97M-V": 13.52, "PBE0-D3(BJ)": 13.67, "r²SCAN-D4": 13.83, "B2GP-PLYP-D3(BJ)": 14.3}, "agreement": "They agree on its sign, and span 0.78 eV (6% of ωB97M-V's).", "of_which_eV": {"zero-point": -0.24, "spin–orbit": 0.0}}]}, {"parts": [{"species": "Co(CO)2(NCMe)", "name": "(acetonitrile)dicarbonylcobalt", "spins": {"Co(CO)2(NCMe)": "doublet", "Co(CO)2(NCMe)⁺": "triplet", "Co(CO)2(NCMe)⁻": "singlet"}, "in_ωB97M-V_eV": {"adiabatic ionisation energy, to Co(CO)2(NCMe)⁺ (rearranged)": 5.69, "adiabatic electron affinity, to Co(CO)2(NCMe)⁻ (rearranged)": 1.81}, "notes": ["Co(CO)2(NCMe) has 1 further Co–C contact at a bonding distance (1.93 Å).", "Co(CO)2(NCMe)⁺ has 1 stretched or broken Co–C bond (3.12 Å).", "Co(CO)2(NCMe)⁻ has 1 stretched or broken Co–N bond (3.10 Å), 1 stretched or broken C–C bond (2.73 Å) and 1 new Co–C contact at a bonding distance (2.01 Å).", "In the search's def2-SVP, the lowest form with the neutral's bonds is a singlet 0.3 eV higher, which may not be a minimum."]}, {"species": "NO", "name": "nitric oxide", "spins": {"NO": "doublet", "NO⁺": "singlet", "NO⁻": "triplet"}, "in_ωB97M-V_eV": {"adiabatic ionisation energy": 9.35, "adiabatic electron affinity": 0.11}}], "thresholds": [{"bond dissociation energy at 0 K": "Co(CO)2(NO)(NCMe) → Co(CO)2(NCMe) + NO", "eV": {"ωB97M-V": 1.44, "PBE0-D3(BJ)": 1.63, "r²SCAN-D4": 2.18, "B2GP-PLYP-D3(BJ)": 1.47}, "agreement": "They agree on its sign, and span 0.74 eV (51% of ωB97M-V's).", "of_which_eV": {"zero-point": -0.07, "spin–orbit": -0.01}}, {"dissociative ionisation": "e⁻ + Co(CO)2(NO)(NCMe) → Co(CO)2(NCMe)⁺ (rearranged) + NO + 2 e⁻", "eV": {"ωB97M-V": 7.13, "PBE0-D3(BJ)": 7.6, "r²SCAN-D4": 8.7, "B2GP-PLYP-D3(BJ)": 7.31}, "agreement": "They agree on its sign, and span 1.57 eV (22% of ωB97M-V's).", "of_which_eV": {"zero-point": -0.09, "spin–orbit": -0.01}, "dissociation_energy_of_Co(CO)2(NO)(NCMe)⁺_into_these_in_ωB97M-V_eV": 0.73}, {"dissociative ionisation": "e⁻ + Co(CO)2(NO)(NCMe) → Co(CO)2(NCMe) + NO⁺ + 2 e⁻", "eV": {"ωB97M-V": 10.79, "PBE0-D3(BJ)": 11.2, "r²SCAN-D4": 11.76, "B2GP-PLYP-D3(BJ)": 10.81}, "agreement": "They agree on its sign, and span 0.97 eV (9% of ωB97M-V's).", "of_which_eV": {"zero-point": -0.04, "spin–orbit": 0.0}, "dissociation_energy_of_Co(CO)2(NO)(NCMe)⁺_into_these_in_ωB97M-V_eV": 4.39}, {"dissociative attachment": "e⁻ + Co(CO)2(NO)(NCMe) → Co(CO)2(NCMe)⁻ (rearranged) + NO", "eV": {"ωB97M-V": -0.36, "PBE0-D3(BJ)": -0.04, "r²SCAN-D4": 0.16, "B2GP-PLYP-D3(BJ)": -1.84}, "agreement": "They disagree on its sign, and span 2.00 eV (556% of ωB97M-V's).", "of_which_eV": {"zero-point": -0.13, "spin–orbit": 0.0}, "dissociation_energy_of_Co(CO)2(NO)(NCMe)⁻_into_these_in_ωB97M-V_eV": 0.77}, {"dissociative attachment": "e⁻ + Co(CO)2(NO)(NCMe) → Co(CO)2(NCMe) + NO⁻", "eV": {"ωB97M-V": 1.34, "PBE0-D3(BJ)": 1.43, "r²SCAN-D4": 1.88, "B2GP-PLYP-D3(BJ)": 1.41}, "agreement": "They agree on its sign, and span 0.54 eV (40% of ωB97M-V's).", "of_which_eV": {"zero-point": -0.1, "spin–orbit": 0.0}, "dissociation_energy_of_Co(CO)2(NO)(NCMe)⁻_into_these_in_ωB97M-V_eV": 2.47}, {"ion pair": "e⁻ + Co(CO)2(NO)(NCMe) → Co(CO)2(NCMe)⁺ (rearranged) + NO⁻ + e⁻", "eV": {"ωB97M-V": 7.02, "PBE0-D3(BJ)": 7.4, "r²SCAN-D4": 8.41, "B2GP-PLYP-D3(BJ)": 7.25}, "agreement": "They agree on its sign, and span 1.39 eV (20% of ωB97M-V's).", "of_which_eV": {"zero-point": -0.12, "spin–orbit": 0.0}}]}, {"parts": [{"species": "Co(CO)2(NO)", "name": "dicarbonyl(nitrosyl)cobalt", "spins": {"Co(CO)2(NO)": "singlet", "Co(CO)2(NO)⁺": "doublet", "Co(CO)2(NO)⁻": "doublet"}, "in_ωB97M-V_eV": {"adiabatic ionisation energy": 7.26, "adiabatic electron affinity": 1.56}}, {"species": "MeCN", "name": "acetonitrile", "spins": {"MeCN": "singlet", "MeCN⁺": "doublet"}, "in_ωB97M-V_eV": {"adiabatic ionisation energy": 11.86}, "notes": ["No form of MeCN⁻ was found that holds its electron and lies less than 1 eV above MeCN, in ωB97X-D3(BJ) and without zero-point energy."]}], "thresholds": [{"bond dissociation energy at 0 K": "Co(CO)2(NO)(NCMe) → Co(CO)2(NO) + MeCN", "eV": {"ωB97M-V": 0.88, "PBE0-D3(BJ)": 0.97, "r²SCAN-D4": 1.17, "B2GP-PLYP-D3(BJ)": 1.09}, "agreement": "They agree on its sign, and span 0.29 eV (33% of ωB97M-V's).", "of_which_eV": {"zero-point": -0.05, "spin–orbit": 0.0}}, {"dissociative ionisation": "e⁻ + Co(CO)2(NO)(NCMe) → Co(CO)2(NO)⁺ + MeCN + 2 e⁻", "eV": {"ωB97M-V": 8.14, "PBE0-D3(BJ)": 8.54, "r²SCAN-D4": 9.27, "B2GP-PLYP-D3(BJ)": 8.39}, "agreement": "They agree on its sign, and span 1.13 eV (14% of ωB97M-V's).", "of_which_eV": {"zero-point": -0.06, "spin–orbit": 0.0}, "dissociation_energy_of_Co(CO)2(NO)(NCMe)⁺_into_these_in_ωB97M-V_eV": 1.74}, {"dissociative ionisation": "e⁻ + Co(CO)2(NO)(NCMe) → Co(CO)2(NO) + MeCN⁺ + 2 e⁻", "eV": {"ωB97M-V": 12.74, "PBE0-D3(BJ)": 12.75, "r²SCAN-D4": 12.84, "B2GP-PLYP-D3(BJ)": 13.15}, "agreement": "They agree on its sign, and span 0.41 eV (3% of ωB97M-V's).", "of_which_eV": {"zero-point": -0.19, "spin–orbit": 0.0}, "dissociation_energy_of_Co(CO)2(NO)(NCMe)⁺_into_these_in_ωB97M-V_eV": 6.34}, {"dissociative attachment": "e⁻ + Co(CO)2(NO)(NCMe) → Co(CO)2(NO)⁻ + MeCN", "eV": {"ωB97M-V": -0.68, "PBE0-D3(BJ)": -0.8, "r²SCAN-D4": -0.88, "B2GP-PLYP-D3(BJ)": -0.58}, "agreement": "They agree on its sign, and span 0.30 eV (44% of ωB97M-V's).", "of_which_eV": {"zero-point": -0.06, "spin–orbit": 0.0}, "dissociation_energy_of_Co(CO)2(NO)(NCMe)⁻_into_these_in_ωB97M-V_eV": 0.46}, {"ion pair": "e⁻ + Co(CO)2(NO)(NCMe) → Co(CO)2(NO)⁻ + MeCN⁺ + e⁻", "eV": {"ωB97M-V": 11.19, "PBE0-D3(BJ)": 10.99, "r²SCAN-D4": 10.8, "B2GP-PLYP-D3(BJ)": 11.48}, "agreement": "They agree on its sign, and span 0.68 eV (6% of ωB97M-V's).", "of_which_eV": {"zero-point": -0.2, "spin–orbit": 0.0}}]}], "notes": ["In ωB97M-V the lowest dissociative ionisation here is e⁻ + Co(CO)2(NO)(NCMe) → Co(CO)2(NCMe)⁺ (rearranged) + NO + 2 e⁻, at 7.13 eV. Another is lower in r²SCAN-D4.", "Of the thresholds given, the lowest whose ion keeps its own bonds is e⁻ + Co(CO)2(NO)(NCMe) → Co(CO)(NO)(NCMe)⁺ + CO + 2 e⁻, at 7.23 eV.", "In ωB97M-V the lowest dissociative attachment here is e⁻ + Co(CO)2(NO)(NCMe) → Co(CO)(NO)(NCMe)⁻ (rearranged) + CO, at -0.70 eV. Another is lower in PBE0-D3(BJ), r²SCAN-D4 and B2GP-PLYP-D3(BJ).", "Of the thresholds given, the lowest whose ion keeps its own bonds is e⁻ + Co(CO)2(NO)(NCMe) → Co(CO)2(NO)⁻ + MeCN, at -0.68 eV."]}, "structures": [{"species": "Co(CO)2(NO)(NCMe)", "spin": "singlet", "⟨S²⟩_in_ωB97M-V": 1.09, "in_ωB97X-D3(BJ)": {"parts": [{"part": "Co", "count": 1, "Hirshfeld_charge_e": 0.02, "Hirshfeld_spin": 1.27}, {"part": "CO", "count": 2, "distances_Å": {"Co–C": 1.844}, "Hirshfeld_charge_e": -0.01, "Hirshfeld_spin": -0.04}, {"part": "NO", "count": 1, "distances_Å": {"Co–N": 1.71}, "Hirshfeld_charge_e": -0.2, "Hirshfeld_spin": -1.19}, {"part": "NCMe", "count": 1, "distances_Å": {"Co–N": 2.014}, "Hirshfeld_charge_e": 0.2, "Hirshfeld_spin": 0.01}], "angles_degrees": {"C–Co–C": [103], "C–Co–N": [101, 118], "N–Co–N": [114]}, "zero_point_energy_eV": 1.919, "atoms_Å": "Co 0.000 0.000 0.000; C -0.433 -1.162 -1.365; O -0.634 -1.862 -2.242; C -0.754 1.587 -0.560; O -1.152 2.585 -0.941; N 1.627 0.039 0.524; O 2.765 0.091 0.807; C -2.824 -1.333 3.401; C -1.976 -0.905 2.290; N -1.308 -0.571 1.422; H -3.316 -2.283 3.150; H -3.590 -0.570 3.600; H -2.209 -1.471 4.302"}}, {"species": "Co(CO)2(NO)(NCMe)⁺", "spin": "doublet", "⟨S²⟩_in_ωB97M-V": 1.52, "starts_relaxed": {"by the learned potential": 30, "by DFT": 3}, "in_ωB97X-D3(BJ)": {"parts": [{"part": "Co", "count": 1, "Hirshfeld_charge_e": 0.21, "Hirshfeld_spin": 1.76}, {"part": "CO", "count": 1, "distances_Å": {"Co–C": 1.949}, "Hirshfeld_charge_e": 0.17, "Hirshfeld_spin": 0.01}, {"part": "CO", "count": 1, "distances_Å": {"Co–C": 1.972}, "Hirshfeld_charge_e": 0.17, "Hirshfeld_spin": 0.01}, {"part": "NO", "count": 1, "distances_Å": {"Co–N": 1.823}, "Hirshfeld_charge_e": 0.14, "Hirshfeld_spin": -0.82}, {"part": "NCMe", "count": 1, "distances_Å": {"Co–N": 2.006}, "Hirshfeld_charge_e": 0.31, "Hirshfeld_spin": 0.04}], "angles_degrees": {"C–Co–C": [99], "C–Co–N": [101, 103, 104, 109], "N–Co–N": [136]}, "zero_point_energy_eV": 1.886, "atoms_Å": "Co 0.000 0.000 0.000; C -0.408 -1.107 -1.552; O -0.642 -1.731 -2.458; C -0.641 1.731 -0.694; O -1.050 2.700 -1.090; N 1.798 0.297 0.045; O 2.816 0.397 -0.450; C -3.152 -1.271 3.114; C -2.175 -0.864 2.111; N -1.409 -0.545 1.321; H -3.041 -2.347 3.314; H -4.166 -1.069 2.739; H -2.981 -0.705 4.041"}}, {"species": "Co(CO)2(NO)(NCMe)⁻", "spin": "doublet", "⟨S²⟩_in_ωB97M-V": 1.38, "starts_relaxed": {"by the learned potential": 30, "by DFT": 11}, "in_ωB97X-D3(BJ)": {"parts": [{"part": "Co", "count": 1, "Hirshfeld_charge_e": -0.12, "Hirshfeld_spin": -0.76}, {"part": "CO", "count": 2, "distances_Å": {"Co–C": 1.766}, "Hirshfeld_charge_e": -0.23, "Hirshfeld_spin": 0.23}, {"part": "NO", "count": 1, "distances_Å": {"Co–N": 1.707}, "Hirshfeld_charge_e": -0.35, "Hirshfeld_spin": 1.28}, {"part": "NCMe", "count": 1, "distances_Å": {"Co–N": 6.116}, "Hirshfeld_charge_e": -0.07, "Hirshfeld_spin": 0.03}], "angles_degrees": {"C–Co–C": [101], "C–Co–N": [84, 115, 128, 130], "N–Co–N": [72]}, "zero_point_energy_eV": 1.867, "atoms_Å": "Co 0.000 0.000 0.000; C -0.094 -0.761 -1.591; O -0.189 -1.255 -2.639; C -1.125 1.341 -0.191; O -1.896 2.204 -0.317; N 0.836 -0.479 1.409; O 1.323 -0.840 2.445; C -2.147 -0.981 2.669; C -3.232 -1.586 3.447; N -4.084 -2.060 4.060; H -1.172 -1.200 3.124; H -2.274 0.109 2.618; H -2.135 -1.364 1.639"}}], "notes_on_the_results": {"doubts": ["ωB97M-V lies 0.42 eV outside the other functionals' range for e⁻ + Co(CO)2(NO)(NCMe) → Co(CO)(NO)(NCMe)⁺ + CO + 2 e⁻ (and over 0.3 eV for 1 more threshold), so the main value is unsure. In smaller compounds of transition metals where it did so, CCSD(T) usually lay towards the others.", "The double hybrid lies 1.48 eV outside the other functionals' range for e⁻ + Co(CO)2(NO)(NCMe) → Co(CO)2(NCMe)⁻ (rearranged) + NO. Either side may be wrong, as where one determinant describes a species badly.", "In ωB97M-V, Co(CO)2(NO)(NCMe) is a mixture of spins (⟨S²⟩ is 1.09, against 0.00 for a pure singlet), and no energy is corrected for that.", "In ωB97M-V, Co(CO)2(NO)(NCMe)⁺ is a mixture of spins (⟨S²⟩ is 1.52, against 0.75 for a pure doublet), and no energy is corrected for that.", "In ωB97M-V, Co(CO)2(NO)(NCMe)⁻ is a mixture of spins (⟨S²⟩ is 1.38, against 0.75 for a pure doublet), and no energy is corrected for that.", "In ωB97M-V, Co(CO)(NO)(NCMe) is a mixture of spins (⟨S²⟩ is 1.30, against 0.00 for a pure singlet), and no energy is corrected for that.", "In ωB97M-V, Co(CO)(NO)(NCMe)⁺ is a mixture of spins (⟨S²⟩ is 1.51, against 0.75 for a pure doublet), and no energy is corrected for that.", "In B2GP-PLYP-D3(BJ), Co(CO)(NO)(NCMe)⁺ slid away from the electronic state that it started in.", "In ωB97M-V, Co(CO)(NO)(NCMe)⁻ is a mixture of spins (⟨S²⟩ is 1.97, against 0.75 for a pure doublet), and no energy is corrected for that.", "In the reference determinant of B2GP-PLYP-D3(BJ), Co(CO)2(NCMe) is a mixture of spins (⟨S²⟩ is 1.34, against 0.75 for a pure doublet), which makes B2GP-PLYP-D3(BJ) less sure.", "In ωB97M-V, Co(CO)2(NO) is a mixture of spins (⟨S²⟩ is 1.17, against 0.00 for a pure singlet), and no energy is corrected for that.", "In ωB97M-V, Co(CO)2(NO)⁺ is a mixture of spins (⟨S²⟩ is 1.47, against 0.75 for a pure doublet), and no energy is corrected for that.", "In ωB97M-V, Co(CO)2(NO)⁻ is a mixture of spins (⟨S²⟩ is 1.39, against 0.75 for a pure doublet), and no energy is corrected for that.", "In ωB97M-V, Co(CO)2(NO)(NCMe)⁺ at the neutral's structure is a mixture of spins (⟨S²⟩ is 1.43, against 0.75 for a pure doublet), and no energy is corrected for that.", "In B2GP-PLYP-D3(BJ), Co(CO)2(NO)(NCMe)⁺ at the neutral's structure slid away from the electronic state that it started in.", "In ωB97M-V, Co(CO)2(NO)(NCMe) at the anion's structure is a mixture of spins (⟨S²⟩ is 1.41, against 0.00 for a pure singlet), and no energy is corrected for that.", "In r²SCAN-D4, Co(CO)2(NO)(NCMe) at the anion's structure slid away from the electronic state that it started in."]}, "run_times": ["ωB97X-D3(BJ) relaxations of a neutral species, with its vibrations, and its single points in four functionals and with spin–orbit coupling, and its ions at that structure, its Hartree–Fock orbitals and its dipole in small fields, in PySCF, 4 runs (7 to 13 atoms): 1,044 to 3,445 s each on 8 vCPUs (AMD EPYC).", "search over the ions' shapes, conformers and spins, with the learned potential OrbMol-v2, 5 runs (6 to 13 atoms): 20 to 70 s each on 4 vCPUs (AMD EPYC, Intel Xeon).", "ωB97X-D3(BJ) relaxations of a cation, with its vibrations, and its single points in four functionals and with spin–orbit coupling, in PySCF, 4 runs (7 to 13 atoms): 1,093 to 2,599 s each on 8 vCPUs (AMD EPYC, Intel Xeon).", "ωB97X-D3(BJ) relaxations of an anion, with its vibrations, and its single points in four functionals and with spin–orbit coupling, in PySCF, 5 runs (7 to 13 atoms): 1,281 to 4,740 s each on 8 vCPUs (AMD EPYC, Intel Xeon).", "ωB97X-D3(BJ) relaxations of an anion, with its vibrations, and its single points in four functionals and with spin–orbit coupling, in PySCF (13 atoms): 1,949 s on 16 vCPUs (Intel Xeon).", "ωB97X-D3(BJ) relaxations of an anion, with a single point in ωB97M-V, in PySCF (13 atoms): 595 s on 8 vCPUs (AMD EPYC).", "ωB97X-D3(BJ) relaxations of an anion, with its vibrations, and its single points in four functionals and with spin–orbit coupling, in PySCF, 3 runs (2 to 11 atoms): 55 to 4,741 s each on 4 vCPUs (AMD EPYC, Intel Xeon).", "ωB97X-D3(BJ) relaxations of a neutral species, with its vibrations, and its single points in four functionals and with spin–orbit coupling, and its ions at that structure, its Hartree–Fock orbitals and its dipole in small fields, in PySCF, 3 runs (2 to 6 atoms): 21 to 127 s each on 4 vCPUs (AMD EPYC).", "ωB97X-D3(BJ) relaxations of a cation, with its vibrations, and its single points in four functionals and with spin–orbit coupling, in PySCF, 3 runs (2 to 6 atoms): 20 to 126 s each on 4 vCPUs (AMD EPYC).", "ωB97X-D3(BJ) relaxations of an anion, in PySCF, 2 runs (2 to 6 atoms): 14 to 135 s each on 4 vCPUs (AMD EPYC).", "search over shapes, conformers and spins, with the learned potential OrbMol-v2 (11 atoms): 32 s on 4 vCPUs (AMD EPYC).", "ωB97X-D3(BJ) relaxations of a neutral species, with a single point in ωB97M-V, in PySCF (11 atoms): 166 s on 4 vCPUs (AMD EPYC).", "ωB97X-D3(BJ) relaxations of an anion, with a single point in ωB97M-V, in PySCF (11 atoms): 345 s on 4 vCPUs (Intel Xeon).", "a repeat of two charges' ωB97M-V single points, for the orbital between them, in PySCF, 2 runs (13 atoms): 383 to 531 s each on 8 vCPUs (Intel Xeon)."]}